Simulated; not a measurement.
{"formula": "CdTe", "space_group": "P6_422", "property": "self-trapping of a carrier as a small polaron", "of": {"carrier": "electron"}, "method": {"name": "r²SCAN+rVV10 supercell at one k-point, searched from several distortions in PBEsol, with the carrier's self-interaction avoided by taking its energy from an orbital of the distorted, neutral cell and its forces from a run with a twentieth of it", "program": "VASP 6.6.1, with our DFT code for the permittivities", "known_error": "In 34 cases in oxides and halides, of which only three were free holes, it agreed with measurement on whether a carrier traps itself."}, "notes": ["A starting distortion around a single atom was calculated for Cd, and for no other element.", "The values leave out spin–orbit coupling.", "The remaining notes are on the crystal's structure and ground state.", "A real form can lie above another if it is made at high pressure or temperature. DFT can also misrank two forms, as r²SCAN puts rutile above anatase, and hcp Co above bcc.", "Without spin–orbit coupling, a narrow gap in r²SCAN+rVV10 of a compound of Sb, Te, Hg or Tl can be too wide as well as too narrow."], "structure": {"cell": {"a": 4.526, "c": 10.426}, "sites": [["Cd", "3c", 0.5, 0, 0], ["Te", "3d", 0.5, 0, 0.5]], "relaxed_in": "r²SCAN+rVV10", "starting_structure": "a calculated one from the Materials Project"}, "values": {"trapping_energy_eV": 0.0}, "ground_state": {"method": "r²SCAN+rVV10", "program": "our DFT code", "energy_above_hull_meV_per_atom": 72, "magnetic_order": "none"}, "notes_on_the_results": {"notes": ["The supercell has 54 atoms, and its images lie 13.0 Å apart. In that cell, at one mean-value k-point, away from Γ, VASP relaxed two starting distortions with PBEsol, in which none bound the electron, and then the likeliest of them with r²SCAN+rVV10. In r²SCAN+rVV10, at that k-point, the undistorted cell's lowest empty orbital is 62% on Cd and 38% on Te, counting only what lies within spheres about the atoms, which would miss much of it if it is s-like.", "No self-trapped electron was found. From the likeliest starting structure it spread too far to count as localised in both functionals, even when the forces that it exerts on the atoms were artificially increased. So the trapping energy is given as 0. A large polaron, wider than the cell, isn't ruled out.", "The remaining notes are on the crystal's structure and ground state.", "The crystal's relaxation began in space group P3_121 with 6 atoms in the primitive cell, and ended within 0.03 Å of the higher symmetry of space group P6_422.", "The crystal lies 72 meV per atom above another structure of this formula, a measured one (COD 9008840) in space group F-43m."]}, "run_times": {"this_property": ["Our DFT code, r²SCAN single point, 2 runs (6 atoms): 9 s (75 k-points) and 12 s (243 k-points) on 4 vCPUs (AMD EPYC).", "Our DFT code, r²SCAN single point with band energies, 2 runs (6 atoms, 144 k-points): 11 s (bands at 6 k-points) and 19 s (bands at 70 k-points) on 4 vCPUs (AMD EPYC).", "Our DFT code, r²SCAN DFPT Γ-point phonons, permittivity and Born charges with their ground state (6 atoms, 144 k-points, further k-points of its own for the field's response): 56 s on 16 vCPUs (AMD EPYC).", "pydefect, finite-size charge corrections: 3 s on 4 vCPUs (AMD EPYC)."]}}